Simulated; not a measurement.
{"formula": "Lu2ZrO5", "space_group": "Cmcm", "property": "point defect", "of": {"defect": "Nb on Zr's site"}, "method": {"name": "r²SCAN supercell at one k-point, searched from several starting structures in PBEsol, relaxed in VASP, given its energies by single points in our DFT code, corrected for its size, and set against HSE06's band edges", "program": "VASP 6.6.1 for the supercells' structures, with our DFT code for their energies, our DFT code for the band edges and the permittivity, and pydefect 0.10.1 for the correction", "known_error": "Twenty donors' levels were 0.15 eV from measured ones on average, but the seven deeper than 0.1 eV were 0.4 off and the worst 1.4; formation energies were 0.5 eV off for Schottky and Frenkel pairs, nearly all in halides, and a like calculation of neutral oxygen vacancies was 0.8 eV off. All those tests but the oxygen vacancies' had VASP's energies for the supercells, and not our DFT code's. The cells weren't relaxed again in our DFT code, which would usually change the energies only slightly. A capture's relaxation and emission peak are more sensitive to that."}, "notes": ["Charges from +1 to −3 were calculated, in a supercell of 80 atoms whose images lie 10.8 Å apart. There, at one mean-value k-point, away from Γ, VASP relaxed 22 defect structures with PBEsol, and then, with r²SCAN, the best at each charge that the defect held. A relaxation stops, often at its first step in the second functional, once it is predicted to gain under 4 meV more in the first or 8 meV in the second, and that gain is counted. One that runs out of steps may have up to 50 meV left. The size correction (after Kumagai and Oba) uses a static permittivity of 9.3 to 15.4 by axis.", "The remaining notes are on the crystal's structure and ground state.", "The gap in r²SCAN is typically 20 to 30% too narrow, by our tests."], "caution": "Some of these results are doubtful; see the notes after them.", "values": {"host_band_gap_eV": 5.8, "stable_charges": [1, 0, -1, -2, -3], "transition_levels": [{"charges": "+1/0", "above_valence_band_eV": 4.22, "below_conduction_band_eV": 1.58}, {"charges": "0/-1", "above_valence_band_eV": 4.97, "below_conduction_band_eV": 0.83}, {"charges": "-1/-2", "above_valence_band_eV": 5.62, "below_conduction_band_eV": 0.18}, {"charges": "-2/-3", "above_valence_band_eV": 5.7, "below_conduction_band_eV": 0.1}], "formation_energy_with_fermi_level_at_valence_band_top_eV": {"+1": -3.48, "0": 0.74, "-1": 5.72, "-2": 11.34, "-3": 17.04}, "formation_energy_with_fermi_level_in_mid_gap_eV": -0.58, "growth_for_these_energies": {"favours_the_defect": "most", "chemical_potentials_from_elements_at_0_K_eV": {"Nb": -0.13, "Zr": -2.72}, "in_equilibrium_with": ["the phases into which the crystal would decompose, in its place", "solid Lu₂O₃ from the Materials Project", "solid Lu₄Zr₃O₁₂ from the Materials Project", "solid NbO from the Materials Project", "solid LuNbO₄ from the Materials Project"]}, "unpaired_electrons": {"+1": 0, "0": 1, "-1": 2, "-2": 1, "-3": null}, "capture_of_a_carrier": {"charge_before": 0, "captures": "hole", "zero_phonon_line_eV": 4.22, "relaxation_energy_eV": null, "mean_phonon_energy_meV": null, "huang_rhys_factor": null, "classical_barrier_to_nonradiative_capture_eV": null, "emission_peak_if_radiative_eV": null, "emission_width_at_300_K_eV": null}}, "structure": {"cell": {"a": 4.059, "b": 10.937, "c": 10.772}, "sites": [["Lu", "8f", 0, 0.1397, 0.0641], ["Zr", "4c", 0, 0.8201, 0.25], ["O", "4c", 0, 0.2556, 0.25], ["O", "8f", 0, 0.0481, 0.6182], ["O", "8f", 0, 0.2948, 0.5828]], "relaxed_in": "r²SCAN", "starting_structure": "a calculated one, made by putting other elements into a structure from the Materials Project or the Crystallography Open Database and relaxing it with the learned potential PET-OMat"}, "ground_state": {"method": "r²SCAN", "program": "our DFT code", "energy_above_hull_meV_per_atom": 37, "magnetic_order": "none"}, "notes_on_the_results": {"notes": ["Aligned by the mean electrostatic potential, HSE06's valence-band top lies 0.92 eV below r²SCAN's, and its conduction-band bottom 0.33 eV above r²SCAN's, whose gap is 4.55 eV with the supercell's settings. Unless it is said below, a deep level stays put while those edges move, so its depth changes by that edge's shift.", "The formation energies and levels are from single points in our DFT code with r²SCAN, at the same k-point, on the structures that VASP relaxed: the perfect cell's and the defect's at charges of +1, 0, −1, −2 and −3. The elements' energies are our DFT code's too, as the chemical potentials are. The structures, the spins, the orbitals that decide which states count and the relaxation that follows a capture are VASP's. So are r²SCAN's own gap and band edges above, and the energy by which the perfect crystal traps a carrier, which therefore compares only roughly with the energies here.", "At a charge of +1, it has 6 O at 1.93 to 2.13 Å, where Zr had 6 O at 2.02 to 2.20 Å. At a charge of 0, with one unpaired electron and 90% of the atoms' spin on one Nb, it has 6 O at 1.99 to 2.17 Å, where Zr had 6 O at 2.02 to 2.20 Å. At a charge of −1, with two unpaired electrons and 89% of the atoms' spin on one Nb, it has 6 O at 2.08 to 2.30 Å, where Zr had 6 O at 2.02 to 2.20 Å. At a charge of −2, with one unpaired electron and 74% of the atoms' spin on one Nb, it has 5 O at 2.02 to 2.28 Å, where Zr had 6 O at 2.02 to 2.20 Å (of which 1 O is now 2.98 Å away), and lies 0.6 Å off the site. At a charge of −3, with two unpaired electrons and 79% of the atoms' spin on one Nb, it has 5 O at 2.08 to 2.37 Å, where Zr had 6 O at 2.02 to 2.20 Å (of which 1 O is now 3.03 Å away), and lies 0.6 Å off the site, and one O atom has moved 0.7 Å off its site.", "These energies put the crystal 37 meV per atom above its competing phases of other formulas, so it is taken as level with them, which narrows the chemical potentials' range or fixes them.", "At a charge of 0 the defect can capture a hole from the valence-band top, which frees 4.22 eV. The energy that the atoms then give to phonons is too sensitive to the small forces that were left on the initial structure, so it isn't given, and nor is what follows from it. Any error in HSE06's gap passes into these energies. Transitions within Nb's own d or f shells weren't calculated.", "Where Nb has a partly filled d or f shell, its levels are less sure, since r²SCAN misplaces such a shell. The spin isn't settled, since with no unpaired electrons the charge of −3 lies only about 0.07 eV higher than with two. That near the conduction-band bottom, and at so high a charge, (−1/−2) and (−2/−3) may not lie in the gap at all, given the error of the correction for the cell's size.", "O₂ is taken as no richer than at 1000 K and 1 bar, and all else is at 0 K. With the Fermi level less than 3.48 eV above the valence-band top, or less than 0.13 eV below the conduction-band bottom, its energy is below zero, so it would form until it had pushed the Fermi level back.", "The size correction reaches 1.6 eV, so the energy at a charge of −3 is less sure. The level (−1/−2) lies inside r²SCAN's own conduction band, and would leave the gap if it moved with that edge to HSE06's. The level (−2/−3) lies inside r²SCAN's own conduction band, and would leave the gap if it moved with that edge to HSE06's. By this method, the last electron at a charge of −2 and −3 is bound hardly more deeply, if at all, than one that traps itself in the perfect crystal, which gains 0.21 eV with its self-interaction avoided. So it may belong or pass to the host, and those charges may not be stable. The charge −2 is stable by only 0.04 eV, which is within this method's error, so it may not be stable at all. Each charge's spin was chosen at a k-point that splits degenerate levels, and in PBEsol unless another came close there, so a higher one may be the true one. Only the nearest neighbours are listed, so longer bonds may be left out. HSE06 often makes so wide a gap too narrow, by a few tenths of an eV or, in the widest, by over 2 eV, so levels may lie further from one edge or both than is given, and one just inside the true gap may be missed. The edges' error also passes into the formation energies of charged states, and of those with a shallow or localised carrier."]}, "run_times": {"this_property": ["Our DFT code, r²SCAN single point, 7 runs: from 6 s (16 atoms, 48 k-points) to 2.9 min (80 atoms, 1 k-point, spin-polarised, charged cell) on 4 vCPUs, summing to 10 min.", "Our DFT code, HSE06 single point with band energies (16 atoms, 24 k-points, bands at 3 k-points): 78 s on 16 vCPUs (AMD EPYC).", "Our DFT code, r²SCAN single point with band energies (16 atoms, 96 k-points, bands at 4 k-points): 17 s on 4 vCPUs (AMD EPYC).", "Our DFT code, r²SCAN DFPT Γ-point phonons, permittivity and Born charges with their ground state (16 atoms, 48 k-points, further k-points of its own for the field's response): 3.4 min on 4 vCPUs (Intel Xeon Platinum 8488C).", "pydefect, finite-size charge corrections, 27 runs: 2 to 3 s each on 4 vCPUs (AMD EPYC), summing to 72 s.", "Its runs, timed or not, include those on the perfect crystal, and any on an element, but not those behind its hull of competing phases."]}}